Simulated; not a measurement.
{"formula": "Mg2AlSn", "space_group": "I4/mmm", "property": "optical response and colour of a metal", "method": {"name": "r²SCAN", "program": "dft", "known_error": "In our tests on 21 metals, its reflectance near 633 nm missed the measured one by 4 percentage points in the median, but by 19 to 28 in copper, TiN and AuAl₂, and in an earlier test by 38 in VN."}, "notes": ["The spectrum is that of independent particles, without local fields or spin–orbit coupling. The free electrons' damping isn't calculated, but taken as 0.1 eV. The transitions between bands are smeared by 0.1 eV, and their lifetimes, which would smooth peaks and dips, are left out.", "A reflectance is a flat surface's at normal incidence, and the colour is that of its mirror reflection in daylight. They and ε are means over polarisations. The film is free-standing and has that mean ε, and the sunlight is AM1.5G. The sphere is far smaller than the wavelength, and a value for a range is a mean over photon energy. The dip is the lowest clear local minimum from 390 to 750 nm, and its place is only rough.", "The lowest plasmon is taken as the first energy at which ε₁ rises through zero with an ε₂ under 2, or under 5 if that zero is sharp. The strongest peak of energy loss can lie far higher. Over 8 eV ε₁ often grazes zero, so the plasmon can be many eV wide, and another zero could have counted. Its energy hasn't been tested against measurement."], "values": {"unscreened_plasma_energy_of_free_electrons_eV": 8.83, "least_unscreened_plasma_energy_over_polarisations_eV": 7.83, "polarisation_of_plasmon_and_onset": "across c", "lowest_plasmon_eV": 13.21, "interband_onset_eV": null, "reflectance_percent": {"450 nm": 77, "550 nm": 76, "633 nm": 79, "650 nm": 77}, "permittivity_at_633_nm": {"ε1": -31, "ε2": 38}, "dip_in_reflectance": {"wavelength_nm": 740, "reflectance_percent": 67}, "interband_ε2": {"0.5 eV": 54, "0.75 eV": 15, "1 eV": 25, "1.25 eV": 15, "1.5 eV": 35, "2 eV": 32, "3 eV": 12, "5 eV": 1.8}, "plasmonic_quality_−ε1/ε2_at_633_nm": 0.82, "colour_CIELAB": {"L*": 90, "a*": 2, "b*": 0, "C*": 2}, "sunlight_absorbed_by_an_opaque_piece_percent": 21, "daylight_through_a_10_nm_film_percent": 13, "width_of_hyperbolic_range_eV": 0.0, "absorption_of_a_small_sphere_in_water_um2_per_um3": {"400 to 700 nm": 6.6, "700 to 1350 nm": 3.2}, "mean_interband_ε2_from_800_to_2500_nm": 24}, "structure": {"cell": {"a": 4.398, "c": 8.66}, "sites": [["Mg", "4d", 0, 0.5, 0.25], ["Al", "2a", 0, 0, 0], ["Sn", "2b", 0, 0, 0.5]], "relaxed_in": "r²SCAN", "starting_structure": "a calculated one from the Alexandria database"}, "ground_state": {"method": "r²SCAN", "program": "dft", "energy_above_hull_meV_per_atom": 170, "magnetic_order": "none"}, "notes_on_the_results": {"notes": ["The free electrons' plasma energy is 8.83 eV (9.3 across c and 7.8 along c). The plasmon is given for light polarised across c, where the crystal conducts best. With the transitions between bands, the lowest plasmon lies at 13.21 eV, where that polarisation's ε₁ rises through zero and ε₂, with the free electrons' part, is 0.08.", "Up to 8 eV, the mean ε₂ of the transitions between bands has a local peak of 45 at 1.8 eV. For light polarised across c, the ε₂ of the transitions between bands is already over 1 at 0.3 eV, the lowest energy that is looked at, so no onset is given. A clear window, in which it stays under 1 just above the plasmon, is looked for only where the plasmon lies under 5 eV.", "At 633 nm, depending on the polarisation, it reflects 81% across c and 74% along c, a contrast of 7 points.", "Between 0.5 and 5 eV, a small sphere of it in water absorbs with its most prominent peak at 1.64 eV, where its cross-section for each volume is 5.1 μm² per μm³ and ε is 1.4 + 20i for the polarisation that absorbs most. By 5 eV that cross-section has risen further, to 63. The sphere's plasmon needs ε₁ near −3.5 and a small ε₂.", "From 1.63 eV to 1.84 eV, ε₁ is negative for one polarisation and positive for another. But to count as hyperbolic it has to be larger in size than ε₂ in both, and no such range is 0.05 eV wide. Within that stretch it comes nearest at 1.72 eV, where ε is −23 + 40i across c and 11 + 28i along c."]}, "run_times": {"this_property": ["r²SCAN single point with independent-particle optics (4 atoms, 800 k-points, 400-point k-mesh for the optics, 45 bands, k·p interpolation between the k-points): 24 s on 4 vCPUs (Intel Xeon)."]}}